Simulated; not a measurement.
{"formula": "BiF3", "space_group": "Pnma", "property": "relaxed structure and formation energy", "method": {"name": "r²SCAN", "program": "dft", "known_error": "On oxides and halides in our tests, it missed measured formation enthalpies by 0.07 eV per atom and volumes by 1% on average. Its competing phases and elements may have used any of our builds. Put on one zero, their energies agreed within 0.13 meV per atom in nine of ten, but about one magnetic run in fifty ended in another state."}, "notes": ["The values with spin–orbit coupling rest on a further run, with no atom moved. All the others leave it out. In our tests on four compounds of Pb, formation energies lay 0.12 eV per atom below measured enthalpies on average without the coupling, and 0.03 below with it.", "The hull is built from a list of measured and predicted phases of these elements, in the same method. Most of those were relaxed by a learned potential and then loosely by DFT, which in a few left the potential's cell as it was.", "Without spin–orbit coupling, which lowers free atoms of Tl, Pb, Bi and Po, the cohesive energy is too high.", "A label such as F1 counts that element's sites, in the structure's order.", "A crystal with this formula and space group has been made, but this one began from another, predicted structure, and needn't have the same arrangement of atoms.", "The formation energy is relative to rhombohedral Bi and F₂ molecules.", "The relaxed crystal is itself among the listed phases, one from the Materials Project.", "Without spin–orbit coupling, the gap in r²SCAN of a compound of Pb, Bi or Po can be far wider than the real one, as it is in PbTe and Bi₂Te₃.", "With spin–orbit coupling a gap in r²SCAN is usually too narrow, so it needn't be nearer the real one than the gap without."], "structure": {"cell": {"a": 6.552, "b": 7.051, "c": 4.814}, "sites": [["Bi", "4c", 0.1369, 0.25, 0.0356], ["F", "4c", 0.4634, 0.25, 0.8759], ["F", "8d", 0.164, 0.5594, 0.8593]], "relaxed_in": "r²SCAN", "before_relaxation": {"source": "a guess, made by putting other elements into a known structure and scaling its cell", "space_group": "Pna2_1", "cell": {"a": 5.994, "b": 4.908, "c": 7.158}, "sites": [["Bi", "4a", 0.0466, 0.0228, 0], ["F", "4a", 0.0564, 0.3489, 0.4983], ["F", "4a", 0.1747, 0.8546, 0.6851], ["F", "4a", 0.1766, 0.8545, 0.3152]]}}, "values": {"formation_energy_eV_per_atom": -2.612, "energy_above_hull_meV_per_atom": 0, "cohesive_energy_eV_per_atom": 3.84, "band_gap_eV": 5.32, "gap_is_direct": false, "least_direct_gap_eV": 5.42, "density_g_per_cm3": 7.94, "volume_Å3_per_atom": 13.9, "magnetic_order": "none", "formation_energy_with_spin_orbit_eV_per_atom": -2.456, "band_gap_with_spin_orbit_eV": 4.22, "least_direct_gap_with_spin_orbit_eV": 4.29, "dimensions_of_bonding": 3, "is_polar": false, "nearest_neighbours_Å": {"Bi–F": 2.27}, "neighbours": {"Bi": "8 F at 2.27 to 2.44 Å", "F1": "2 Bi at 2.27 and 2.28 Å (140° apart)", "F2": "3 Bi (1 at 2.35 and 2 at 2.44 Å)"}, "shortest_distances_of_other_pairs_Å": {"Bi–Bi": 3.87}, "lowest_mixture_of_other_formulas": [{"formula": "Bi2F7", "space_group": "P2_1/m", "share_of_atoms": 0.964, "formation_energy_eV_per_atom": -2.383, "structure_is_by_analogy": true}, {"formula": "Bi", "share_of_atoms": 0.036}], "energy_above_that_mixture_meV_per_atom": -314}, "measured": ["The measured enthalpy of formation is −2.331 eV per atom, by solution calorimetry, taken here to be of the form with space group Pnma (Cubicciotti, Journal of The Electrochemical Society, 1968).", "A measured enthalpy of formation is usually for about 298 K, and from the elements in their standard states. It includes zero-point motion and the heat that the compound and its elements take up from 0 K, which a calculated formation energy leaves out.", "Measured on BiF3 (phase not stated): cohesive energy 3.47 eV per atom (heats of formation).", "Measured on BiF3 (phase not stated): density 8.25 g/cm³ (293 K).", "Measured on BiF3 (cubic, Fm-3m): density 8.3 g/cm³ (298 K).", "Measured on BiF3 (cubic D03 type, Fm-3m): density 8.73 g/cm³.", "Measured: formation enthalpy -899.6 kJ/mol (solution calorimetry).", "Measured: formation enthalpy -899.6 kJ/mol, or -2.331 eV/atom (solution calorimetry).", "Measured on BiF3 (Fm-3m): volume 12.10 Å³/atom (295 K, diffraction).", "Measured on BiF3 (Fm-3m): volume 12.09 Å³/atom (295 K, diffraction)."], "notes_on_the_results": {"notes": ["DFT reaches this structure both by itself and after a learned potential has taken the relaxation's first steps. No distortion of lower symmetry was looked for, except any that an order of spins or orbitals brings, so the crystal may be unstable against one.", "The crystal's relaxation began in space group Pna2_1 with 16 atoms in the primitive cell, and ended within 0.03 Å of the higher symmetry of space group Pnma.", "Through its 8 F, Bi shares edges with 4 Bi, and corners with 6 Bi.", "Another structure of this formula, one built by analogy with a form of SbF₃, in space group Cmcm, lies 10 meV per atom above the crystal.", "No moments survive from a start with parallel spins.", "The band gap is indirect, from a point near k = (0.07, 0.25, 0) to a point near k = (0.28, 0, 0.35). The least direct gap lies at a point near k = (0.2, 0, 0.22). Here k is in the reciprocal axes of the conventional cell."]}, "run_times": {"relaxation_and_ground_state": ["The learned potential PET-MAD, first guess at the structure, which DFT may not use (16 atoms): 17 s on 4 vCPUs (AMD EPYC).", "r²SCAN single point, 4 runs (16 atoms): from 7 s (24 k-points) to 18 s (48 k-points, spin-polarised) on 4 vCPUs (AMD EPYC), summing to 60 s.", "r²SCAN relaxation, 3 runs (16 atoms): from 9 s (24 k-points, 2 steps) to 32 s (48 k-points, 9 steps) on 4 vCPUs (AMD EPYC), summing to 65 s.", "r²SCAN single point with band energies (16 atoms, 48 k-points, bands at 73 k-points): 10 s on 16 vCPUs (AMD EPYC).", "r²SCAN single point with band energies, 3 runs (16 atoms, 48 k-points): from 12 s (bands at 15 k-points) to 16 s (bands at 44 k-points) on 4 vCPUs (AMD EPYC), summing to 41 s.", "r²SCAN+SOC single point with band energies, 2 runs (16 atoms, 24 k-points): 10 s (bands at 16 k-points) and 14 s (with a search for the band edges over many further k-points) on 16 vCPUs (AMD EPYC).", "Together these used 21 vCPU-minutes."]}}